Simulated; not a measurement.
{"formula": "Ag2NiO2", "space_group": "R-3m", "property": "core-level binding energy in X-ray photoemission", "of": {"line": "O 1s"}, "method": {"name": "r²SCAN+U (U = 2.4 eV on Ni) without the valence electrons' spin–orbit coupling, with a core electron lifted to the Fermi level on one atom in a supercell of 160 atoms, and the valence electrons relaxed (ΔSCF)", "program": "dft", "known_error": "We have set no line with a U against a measurement. Without one, r²SCAN's own energies in crystals with a gap were usually too high, by up to 1.3 eV for a 1s line and 3.8 for others."}, "notes": ["The spins were started in the crystal's antiferromagnetic order.", "The energies are the calculation's own, with no measured line to set their scale. In the supercell, the DFT code's search for a lower state of the electrons was off. Satellites, vibrations and surfaces are left out.", "The remaining notes are on the crystal's structure and ground state.", "r²SCAN+U can choose the wrong magnetic order, or give one to a crystal that really has none."], "caution": "Some of these results are doubtful; see the notes after them.", "values": {"binding_energy_from_the_fermi_level_eV": 527.97, "counted_from": "the Fermi level"}, "structure": {"cell": {"a": 2.967, "c": 23.437}, "sites": [["Ag", "6c", 0, 0, 0.2146], ["Ni", "3a", 0, 0, 0], ["O", "6c", 0, 0, 0.3788]], "relaxed_in": "r²SCAN+U (U = 2.4 eV on Ni)", "starting_structure": "a measured one from the Crystallography Open Database"}, "ground_state": {"method": "r²SCAN+U", "program": "dft", "energy_above_hull_meV_per_atom": 32, "magnetic_order": "antiferromagnetic"}, "notes_on_the_results": {"notes": ["A magnetic oxide or halide that has no gap here may be a false metal, whose orbitals can rearrange throughout the supercell once the hole lowers the symmetry, and so make the hole too cheap. A cell of 40 atoms gives the same cost within 0.1 eV, which shows no sign of such a rearrangement. It doesn't tell whether the real crystal has a gap.", "The remaining notes are on the crystal's structure and ground state.", "The crystal comes out as a metal with its U, which suits insulators: a U favours moments, and an order of charges or orbitals that would open a gap can be missed."]}, "run_times": {"this_property": ["r²SCAN+U single point, 2 runs (10 atoms, spin-polarised): 11 s (256 k-points) and 14 s (192 k-points) on 4 vCPUs (AMD EPYC).", "r²SCAN+U ΔSCF core-level binding energy from a ground state and a core-hole run, 2 runs (spin-polarised): 4.0 min (40 atoms, 48 k-points) and 92 min (160 atoms, 16 k-points) on 16 vCPUs (AMD EPYC).", "r²SCAN single point (10 atoms, 256 k-points, spin-polarised): 30 s on 4 vCPUs (AMD EPYC).", "r²SCAN ΔSCF core-level binding energy from a ground state and a core-hole run (160 atoms, 16 k-points, spin-polarised): 38 min on 16 vCPUs (AMD EPYC).", "Together these used 36 vCPU-hours."]}}